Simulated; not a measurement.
{"formula": "Mg2GeO4", "space_group": "Fd-3m", "property": "Seebeck coefficient against doping and temperature", "of": {"carriers": "electrons"}, "method": {"name": "Boltzmann equation at a constant relaxation time, on HSE06's bands with spin–orbit coupling, as our own script fitted them to its levels and r²SCAN's", "program": "The DFT code and BoltzTraP2 26.3.1", "known_error": "In our only tests with gaps over 1 eV in r²SCAN, on three oxides and TiCoSb, whose gaps reach 2.2 eV, it fell short of all 14 measured coefficients, typically by a third."}, "notes": ["BoltzTraP2 interpolated the bands from 61 k-points that symmetry leaves distinct, and misses further points near the edges by about 2 meV.", "Each mass is that of one parabolic band with as many electrons and the same conductivity or Seebeck coefficient.", "While one sign of carrier conducts, the coefficient depends on how the relaxation time changes with energy, and not on its length. The second set of values has scattering in proportion to the density of states, which in doped crystals missed measurements by more, nearly always falling short, and sometimes had the wrong sign.", "The highest power factor is sought among the dopings of 10¹⁷ to 10²¹ per cm³ that give the coefficient the carriers' own sign, and leave the Fermi level within 0.5 eV of the gap.", "Doping only moves the Fermi level in the static crystal's bands, which is crude at 10²¹ per cm³. Phonon drag and polarons are left out, and whether the crystal can be so doped or so heated isn't calculated.", "The remaining notes are on the crystal's structure and ground state.", "The measured crystal that matches it was made under high pressure, and may be only metastable at normal pressure.", "The gap in r²SCAN is typically 20 to 30% too narrow, by our tests."], "caution": "Some of these results are doubtful; see the notes after them.", "values": {"net_doping_per_cm3": [1e+18, 1e+19, 1e+20, 1e+21], "seebeck_coefficient_microvolt_per_K": {"300 K": [-357, -171, -49, null], "600 K": [-447, -254, -94, null], "900 K": [-501, -306, -131, null]}, "seebeck_coefficient_with_scattering_by_density_of_states_microvolt_per_K": {"300 K": [-309, -131, -30, null], "600 K": [-398, -207, -61, null], "900 K": [-450, -256, -90, null]}, "conductivity_over_relaxation_time_1e18_per_ohm_m_s": {"300 K": [0.08, 0.79, 7.4, null], "600 K": [0.077, 0.77, 7.3, null], "900 K": [0.075, 0.75, 7.1, null]}, "fermi_level_above_the_conduction_band_bottom_eV": {"300 K": [-0.04, 0.03, 0.21, null], "600 K": [-0.14, -0.01, 0.2, null], "900 K": [-0.26, -0.07, 0.19, null]}, "conductivity_mass_in_electron_masses": {"300 K": [0.35, 0.36, 0.38, null], "600 K": [0.36, 0.37, 0.39, null], "900 K": [0.38, 0.38, 0.4, null]}, "seebeck_mass_in_electron_masses": {"300 K": [0.34, 0.35, 0.36, null], "600 K": [0.35, 0.35, 0.36, null], "900 K": [0.35, 0.36, 0.36, null]}, "highest_power_factor_over_relaxation_time_1e10_W_per_m_K2_s": {"300 K": 2.4, "600 K": 6.8, "900 K": 12}, "doping_at_that_power_factor_per_cm3": {"300 K": 2e+19, "600 K": 5e+19, "900 K": 9e+19}, "seebeck_coefficient_at_that_power_factor_microvolt_per_K": {"300 K": -129, "600 K": -132, "900 K": -136}, "gap_of_these_bands_eV": 5.21}, "structure": {"origin_choice": 2, "cell": {"a": 8.248}, "sites": [["Mg", "16c", 0, 0, 0], ["Ge", "8b", 0.375, 0.375, 0.375], ["O", "32e", 0.2502, 0.2502, 0.2502]], "relaxed_in": "r²SCAN", "starting_structure": "a measured one from the Crystallography Open Database"}, "ground_state": {"method": "r²SCAN", "program": "dft", "energy_above_hull_meV_per_atom": 0, "magnetic_order": "none"}, "notes_on_the_results": {"notes": ["The bands are r²SCAN's, corrected by a fit to HSE06's own levels at 35 k-points. Near the edges the fit misses a point that is left out of it by about 2 meV, on average.", "The bands have a gap of 5.21 eV, against a gap of 4.11 eV in r²SCAN with spin–orbit coupling.", "Within 0.3 eV of their bottom, the conduction bands have minima at Γ (one valley).", "A null Seebeck coefficient at one doping is where the Fermi level would lie over 0.5 eV beyond the gap, which wasn't calculated.", "The remaining notes are on the crystal's structure and ground state.", "Learned potentials relaxed some other structures of this formula and put them higher, and DFT didn't calculate them, so one may still be lower."]}, "run_times": {"this_property": ["r²SCAN+SOC single point with band energies, 2 runs (14 atoms, 4×4×4 k-mesh): 16 s (bands at 20 k-points) and 34 s (bands at 55 k-points) on 16 vCPUs (AMD EPYC).", "r²SCAN+SOC single point with band energies, 2 runs (14 atoms, 4×4×4 k-mesh): 13 s (bands at 4 k-points) and 18 s (bands at 10 k-points) on 4 vCPUs (AMD EPYC).", "Gaussian-process model of a hybrid's correction to the bands, 3 runs: 1 s each on 4 vCPUs (Intel Xeon), summing to 3 s.", "HSE06+SOC single point with band energies, 2 runs (14 atoms, 3×3×3 k-mesh, light settings): 2.1 min (bands at 13 k-points) and 7.9 min (bands at 18 k-points) on 16 vCPUs.", "BoltzTraP2, band interpolation and Boltzmann transport (14 atoms, 12 bands, 61 irreducible k-points): 7 s on 4 vCPUs (Intel Xeon).", "BoltzTraP2, band interpolation and search for valleys (14 atoms, 12 bands, 61 irreducible k-points): 3 s on 4 vCPUs (Intel Xeon).", "Together these used 2.9 vCPU-hours."]}}